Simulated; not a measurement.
{"formula": "Mn3GeI8", "space_group": "R-3m", "property": "relaxed structure and formation energy", "method": {"name": "r²SCAN+U+rVV10 (U = 1.7 eV on Mn)", "program": "our DFT code", "known_error": "On oxides and halides with a U in our tests, it missed measured formation enthalpies by 0.03 eV per atom and volumes by 2% on average. Its competing phases and elements may have used any of our builds. Put on one zero, their energies agreed within 0.13 meV per atom in nine of ten, but about one magnetic run in fifty ended in another state."}, "notes": ["A learned potential took the relaxation's first steps, and DFT finished it. No distortion of lower symmetry was looked for, except any that an order of spins or orbitals brings, so the crystal may be unstable against one.", "The values with spin–orbit coupling rest on a further run, with no atom moved and the spins started along c. All the others leave it out. In our tests on six compounds, our DFT code and VASP differed by 0.01 eV per atom on average in the coupling's effect on the formation energy.", "The hull is built from a list of measured and predicted phases of these elements, in the same method. Most of those were relaxed by a learned potential and then loosely by DFT, which in a few left the potential's cell as it was.", "The energies of the metals with a U, and of O₂, F₂ and Cl₂, each have a shift that is fitted to measured formation enthalpies.", "A label such as I1 counts that element's sites, in the structure's order.", "Its gap is called direct or indirect in the zone of the magnetic cell, which is twice as large as the crystal's primitive cell and folds its bands.", "In our tests on five chlorides and bromides, the gap in r²SCAN with a U was up to 1.5 eV too narrow.", "r²SCAN+U+rVV10 can choose the wrong magnetic order, or give one to a crystal that really has none."], "structure": {"cell": {"a": 8.335, "c": 20.613}, "sites": [["Mn", "9d", 0.5, 0, 0.5], ["Ge", "3b", 0, 0, 0.5], ["I", "6c", 0, 0, 0.2472], ["I", "18h", 0.1634, 0.8366, 0.0847]], "relaxed_in": "r²SCAN+U+rVV10 (U = 1.7 eV on Mn)", "before_relaxation": {"source": "a calculated one from the Alexandria database", "space_group": "C2/m", "cell": {"a": 14.533, "b": 8.388, "c": 8.983, "beta": 123.27}, "sites": [["Mn", "2a", 0, 0, 0], ["Mn", "4e", 0.25, 0.25, 0], ["Ge", "2b", 0, 0.5, 0], ["I", "4i", 0.2409, 0, 0.2185], ["I", "4i", 0.2529, 0, 0.7771], ["I", "8j", 0.01, 0.2429, 0.777]]}}, "values": {"formation_energy_eV_per_atom": -0.711, "energy_above_hull_meV_per_atom": 2, "band_gap_eV": 2.65, "gap_is_direct": false, "least_direct_gap_eV": 2.7, "density_g_per_cm3": 5.03, "volume_Å3_per_atom": 34.45, "magnetic_order": "antiferromagnetic", "kind_of_order_is_decided_in_this_method": true, "net_moment_μB_per_formula_unit": 0.0, "formation_energy_with_spin_orbit_eV_per_atom": -0.694, "band_gap_with_spin_orbit_eV": 2.59, "dimensions_of_bonding": 2, "is_polar": false, "nearest_neighbours_Å": {"Mn–I": 2.92, "Ge–I": 2.98}, "neighbours": {"Mn": "6 I at 2.92 Å [MnI₆ octahedron]", "Ge": "6 I at 2.98 Å [GeI₆ octahedron]", "I1": "3 Mn at 2.92 Å", "I2": "2 Mn at 2.92 Å and 1 Ge at 2.98 Å"}, "lowest_mixture_of_other_formulas": [{"formula": "MnI2", "space_group": "P-3m1", "share_of_atoms": 0.75, "formation_energy_eV_per_atom": -0.848, "structure_is_from": "the Materials Project"}, {"formula": "GeI2", "space_group": "R-3m", "share_of_atoms": 0.25, "formation_energy_eV_per_atom": -0.307, "structure_is_from": "the Materials Project"}], "energy_above_that_mixture_meV_per_atom": 2}, "notes_on_the_results": {"notes": ["The crystal's relaxation began in space group C2/m with 12 atoms in the primitive cell, and ended within 0.03 Å of the higher symmetry of space group R-3m.", "Through its 6 I, Mn shares edges with 4 Mn and 2 Ge. Through its 6 I, Ge shares edges with 6 Mn.", "The strongest bonds, judged by their lengths, form layers, and the shortest contact between those is I–I at 4.21 Å.", "The formation energy is relative to Mn's fitted energy, diamond Ge and solid I₂.", "Another structure of this formula, one from Alexandria in space group C2/m, is level with the crystal, and has nearly the same volume.", "Occupations of the d shells' natural orbitals, out of 1 for each spin, with U = 1.7 eV on Mn: Mn, majority 1.00 × 5 and minority 0.11 × 2, 0.02 × 3."]}, "run_times": {"relaxation_and_ground_state": ["The learned potential PET-OMat, first guess at the structure, which DFT may not use (12 atoms): 8 s on 4 vCPUs (Intel Xeon).", "Our DFT code, r²SCAN+U+rVV10 single point, 4 runs (spin-polarised): from 11 s to 33 s (both of those: 24 atoms, 16 k-points, light settings) on 4 vCPUs, summing to 91 s.", "Our DFT code, r²SCAN+U+rVV10 relaxation, 3 runs (spin-polarised): from 8 s (12 atoms, 98 k-points, 2 steps) to 19 s (24 atoms, 49 k-points, 2 steps) on 16 vCPUs (AMD EPYC), summing to 40 s.", "Our DFT code, r²SCAN+U+rVV10 relaxation, 3 runs (spin-polarised): from 11 s (12 atoms, 3×3×3 k-mesh, 2 steps) to 91 s (12 atoms, 3×3×3 k-mesh, 5 steps) on 4 vCPUs, summing to 2.5 min.", "Our DFT code, r²SCAN+U+rVV10 single point, 2 runs (12 atoms, 3×3×3 k-mesh, spin-polarised, light settings): 14 to 19 s each on 4 vCPUs (Intel Xeon).", "Our DFT code, r²SCAN+U+rVV10 single point, 7 runs (spin-polarised, light settings): from 10 s (12 atoms, 72 k-points) to 45 s (24 atoms, 36 k-points) on 16 vCPUs (Intel Xeon), summing to 2.9 min.", "Our DFT code, r²SCAN+U+rVV10 single point with band energies (24 atoms, 49 k-points, bands at 43 k-points, spin-polarised): 4 s on one H100 GPU.", "Our DFT code, r²SCAN+U+rVV10 single point with band energies, 2 runs (24 atoms, spin-polarised): 15 s (15 k-points, bands at 10 k-points) and 48 s (49 k-points, bands at 39 k-points) on 16 vCPUs (AMD EPYC).", "Our DFT code, r²SCAN+U+rVV10+SOC single point with band energies (24 atoms, 15 k-points, bands at 10 k-points): 20 min on 16 vCPUs (Intel Xeon).", "Together these used 6.8 vCPU-hours and 4 s of an H100."]}}